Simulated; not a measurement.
{"formula": "Li2MnSiO4", "space_group": "Pmn2_1", "property": "band gap", "method": {"name": "HSE06, without phonons or spin–orbit coupling", "program": "dft", "known_error": "We have no test on such salts of divalent manganese, and in our tests on ten ionic halides without moments, to which it gave 4 to 6 eV, HSE06 was 1.1 to 2.6 eV narrower than the measured band gap."}, "notes": ["Whether the gap is direct is judged in the zone of the magnetic cell, which is twice as large as the crystal's primitive cell and folds its bands.", "Excitations within a partly filled d shell can absorb light far below this gap.", "The remaining notes are on the crystal's structure and ground state.", "r²SCAN+U can choose the wrong magnetic order, or give one to a crystal that really has none."], "values": {"band_gap_eV": 4.92, "gap_type": "indirect", "least_direct_gap_eV": 4.95, "sizes_of_the_largest_moments_within_atomic_spheres_μB": {"Mn": 4.1}}, "structure": {"cell": {"a": 6.312, "b": 5.343, "c": 4.968}, "sites": [["Li", "4b", 0.2492, 0.1691, 0], ["Mn", "2a", 0, 0.3297, 0.4971], ["Si", "2a", 0, 0.6793, 0.0071], ["O", "2a", 0, 0.3839, 0.913], ["O", "2a", 0, 0.6875, 0.3365], ["O", "4b", 0.2118, 0.8212, 0.8932]], "relaxed_in": "r²SCAN+U (U = 1.7 eV on Mn)", "starting_structure": "a measured one from the Crystallography Open Database"}, "ground_state": {"method": "r²SCAN+U", "program": "dft", "energy_above_hull_meV_per_atom": 0, "band_gap_eV": 3.94, "magnetic_order": "antiferromagnetic"}, "run_times": {"this_property": ["HSE06 single point with band energies (32 atoms, 16 k-points, bands at 3 k-points, spin-polarised): 73 s on 16 vCPUs (AMD EPYC)."]}}